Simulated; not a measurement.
{"material": "amorphous SiO₂/largely crystalline HfO₂ with an oxide layer of 50% Mg and 50% Sc", "family": "dipole layers between amorphous silica and largely crystalline hafnia", "design": {"dopant": "Sc", "codopant": "Mg", "share": 50}, "added_cations_1e14_per_cm2": {"Mg": 3.63, "Sc": 3.63}, "method": "Learned potentials made this structure. NEP89 quenched the two films, and PET-MAD relaxed them, and then, with every mass set to 25 u, melted the middle of the stack at 5000 K, held it at 3200 K for 4.5 ps, cooled it to 1400 K in 9 ps and then to 100 K, and relaxed it. r²SCAN at 500 eV (PAW, Γ point, dipole correction) then relaxed it for up to 12 steps, towards 0.12 eV/Å. Atoms tagged 0 stayed where the potentials put them, and those tagged 2 moved as one body. The undoped stacks' and crystalline oxides' values were calculated beforehand in the DFT code, with the same PAW files. A threshold shift is the vacuum step of a blank, which is the same stack with a layer of HfO₂, less this stack's.", "check_against_measurements": "This method missed its check: for six elements, differences between mean shifts were 0.32 V off, where 0.25 was allowed and predicting no change gives 0.44. That supports a large change's direction, and not its size. The other quantities are unchecked. Measured with Sc alone, in other stacks: −0.05 V for a whole film of its oxide, with fixed charge taken out (Adachi et al., ECS Transactions 11(4), 157, 2007).", "limits": "There is no silicon channel, gate metal or fixed charge, and the layer was put at the interface by hand. The potentials have no explicit long-range electrostatics. PET-MAD's energies favour large dipoles more than r²SCAN's do, so it probably exaggerates differences between layers. The slab's free faces can set its gap. The melt's height is fixed by an assumed volume for each oxide, which the added thickness mostly repeats.", "note": "This is one small glass. Its step scatters from glass to glass by 0.6 to 1.2 V, depending on the layer, so only the mean of many is a prediction. A state's shares are as the DFT code divides it among the atoms, and another division would give other shares.", "zero_of_the_shifts": "The blank only adds HfO₂ to HfO₂, which should shift nothing, yet its vacuum step lies 0.26 ± 0.05 V from that of the stack with no layer, for an unknown cause. So the zero of these shifts is unsure by about that much, and those from the blank were mostly more negative than the measured ones.", "threshold_shift_of_all_cells_V": {"mean": -0.277, "standard_error": 0.072, "cells": 128, "mean_from_the_stack_with_no_layer": -0.012}, "r2SCAN": {"vacuum_step_hafnia_less_silica_eV": -1.501, "slab_gap_eV": 3.613, "highest_filled_state_shares": {"O": 0.94, "Si": 0.04, "Hf": 0.0, "Sc": 0.0, "Mg": 0.01}, "lowest_empty_state_shares": {"O": 0.38, "Si": 0.0, "Hf": 0.47, "Sc": 0.14, "Mg": 0.0}, "threshold_shift_V": -0.34, "largest_force_left_eV_per_angstrom": 0.108, "dopants": {"Mg": {"effective_coordination_number": 3.7, "oxygen_bond_angstrom": 1.997, "share_of_its_oxygens_on_Si": 0.82, "share_of_its_oxygens_on_Hf": 0.24}, "Sc": {"effective_coordination_number": 4.27, "oxygen_bond_angstrom": 2.028, "share_of_its_oxygens_on_Si": 0.56, "share_of_its_oxygens_on_Hf": 0.56}}, "Si_O_Si_bridges": 39, "oxygens_on_one_Si": 18, "O_O_bonds": 0}, "structure_from_the_learned_potentials": {"cell_angstrom": [10.5, 10.5, 29.0], "elements": "O Si O Si O O Si Si O Si O Si O O O O Si O O O O Si Si O O O Si O O O O O Si O O O O Si O O O O Si O O Si Si Si O O O Si O O Si O O O O O O Si Si O O O O O Si Si Si Si O Hf O O Hf O O O Hf Hf O O O Hf O Hf O Hf O O Hf O O O O Hf O O O O O Hf Hf O O Hf Hf O O Hf Hf O Hf O O Hf O O O O O O O O Hf O Hf O Hf O O O O O O Hf O O O Hf Hf Hf Sc Mg Sc O O O O O Sc O Mg O Mg Mg Sc O O O", "tags": "001110000111110001010111100110010101011101101011111100110110000000000011112222222112121111212222121111112121222222222121111222211122121211112111111111111111111111", "positions_angstrom": [[10.264, 2.8, 5.694], [2.263, 7.018, 7.238], [3.504, 7.159, 13.79], [10.106, 1.59, 14.662], [3.4, 6.585, 11.215], [3.798, 2.827, 8.483], [10.419, 5.594, 7.733], [8.931, 3.667, 6.202], [3.517, 6.931, 6.235], [3.708, 6.006, 12.68], [4.624, 2.597, 13.228], [3.942, 2.228, 9.933], [9.685, 8.225, 13.14], [2.775, 1.122, 10.052], [2.628, 7.058, 8.818], [5.298, 7.05, 8.059], [6.586, 6.3, 8.651], [0.161, 2.574, 15.783], [7.691, 7.498, 8.716], [9.068, 8.02, 10.757], [1.378, 5.684, 7.055], [7.878, 7.85, 17.663], [5.412, 2.898, 14.673], [9.308, 2.418, 10.204], [0.667, 0.318, 11.245], [4.754, 1.205, 6.542], [3.985, 2.627, 6.878], [7.552, 10.469, 10.669], [2.188, 2.087, 12.642], [5.816, 10.239, 8.512], [1.142, 0.468, 6.324], [6.361, 9.412, 13.951], [9.658, 3.0, 8.764], [5.395, 9.748, 11.432], [2.437, 2.69, 6.33], [2.786, 4.682, 13.106], [10.167, 6.987, 8.51], [6.544, 5.515, 11.706], [3.608, 3.421, 10.954], [7.421, 4.24, 11.951], [7.506, 3.908, 5.416], [2.773, 9.104, 10.523], [6.018, 0.073, 10.149], [3.308, 9.922, 7.634], [9.936, 5.667, 12.071], [5.055, 7.336, 6.472], [1.85, 10.335, 10.097], [9.109, 8.098, 9.088], [6.246, 5.701, 10.1], [8.891, 0.587, 14.959], [9.172, 9.581, 8.606], [3.303, 3.273, 12.519], [1.452, 8.335, 6.73], [1.031, 9.946, 8.73], [2.407, 7.51, 10.374], [5.369, 1.58, 10.288], [5.306, 8.948, 6.248], [0.983, 7.495, 11.107], [6.996, 6.991, 12.226], [5.923, 6.235, 5.606], [10.247, 4.506, 8.916], [1.723, 9.815, 7.309], [6.281, 4.722, 6.177], [6.855, 5.044, 7.667], [4.933, 3.802, 6.249], [8.547, 2.899, 7.585], [9.44, 5.187, 6.512], [0.447, 2.175, 8.179], [0.943, 2.064, 6.609], [4.836, 10.209, 7.206], [0.848, 1.23, 12.607], [10.05, 7.225, 11.873], [9.454, 3.633, 18.376], [0.079, 9.295, 18.256], [0.69, 6.282, 23.52], [0.684, 8.724, 23.582], [9.439, 2.336, 23.159], [2.435, 6.331, 21.562], [4.185, 6.281, 23.519], [2.436, 1.084, 21.578], [2.435, 7.577, 23.151], [4.197, 3.541, 18.057], [4.204, 3.077, 15.77], [9.436, 9.056, 21.769], [7.646, 0.088, 19.909], [5.938, 2.336, 23.16], [4.078, 2.375, 19.702], [6.031, 1.266, 19.545], [4.327, 10.247, 19.828], [2.469, 6.128, 19.496], [5.933, 6.335, 21.561], [5.856, 1.345, 14.926], [0.688, 4.918, 22.044], [2.436, 3.802, 21.762], [7.687, 8.724, 23.584], [0.687, 3.48, 23.578], [2.604, 2.24, 17.474], [9.436, 7.58, 23.152], [7.411, 2.622, 19.534], [3.478, 7.79, 16.619], [4.131, 7.387, 19.471], [5.617, 4.989, 17.735], [2.867, 10.313, 17.703], [4.292, 8.916, 18.219], [4.186, 10.17, 22.06], [0.948, 10.177, 19.861], [9.439, 6.332, 21.565], [9.431, 5.582, 18.881], [7.688, 10.172, 22.062], [5.938, 3.806, 21.765], [7.688, 1.038, 23.537], [2.437, 2.334, 23.16], [0.686, 10.17, 22.061], [9.44, 3.802, 21.76], [7.69, 4.918, 22.041], [0.69, 1.037, 23.536], [4.185, 8.722, 23.58], [9.193, 1.732, 19.5], [4.188, 1.036, 23.535], [6.592, 3.923, 14.838], [2.563, 4.825, 17.862], [5.348, 1.709, 17.642], [0.82, 2.332, 19.288], [5.938, 9.06, 21.772], [7.69, 3.481, 23.575], [5.937, 1.088, 21.578], [5.936, 7.578, 23.151], [0.242, 5.492, 17.145], [0.818, 3.497, 17.511], [10.082, 2.244, 13.066], [4.186, 4.918, 22.043], [2.436, 9.056, 21.769], [7.668, 5.388, 19.884], [9.437, 1.083, 21.579], [1.534, 7.629, 18.536], [7.685, 6.283, 23.515], [6.414, 7.93, 18.429], [2.459, 1.117, 19.372], [0.674, 5.238, 19.907], [3.735, 10.273, 14.606], [4.186, 3.479, 23.576], [4.588, 8.322, 14.982], [3.982, 0.943, 16.269], [5.857, 6.154, 19.426], [7.087, 10.327, 15.562], [10.047, 9.24, 14.728], [6.672, 5.445, 16.061], [8.085, 6.26, 17.285], [8.151, 8.896, 16.495], [5.982, 7.06, 15.43], [5.326, 9.766, 16.653], [0.503, 8.663, 16.337], [7.338, 8.809, 12.118], [0.711, 0.415, 14.046], [9.245, 0.429, 9.923], [9.161, 7.91, 18.736], [9.235, 3.911, 11.753], [5.038, 0.302, 13.153], [1.552, 7.02, 16.636], [5.147, 5.309, 12.57], [4.218, 4.947, 19.894], [9.604, 0.492, 18.009]]}, "structure_after_r2SCAN": {"cell_angstrom": [10.5, 10.5, 29.0], "elements": "O Si O Si O O Si Si O Si O Si O O O O Si O O O O Si Si O O O Si O O O O O Si O O O O Si O O O O Si O O Si Si Si O O O Si O O Si O O O O O O Si Si O O O O O Si Si Si Si O Hf O O Hf O O O Hf Hf O O O Hf O Hf O Hf O O Hf O O O O Hf O O O O O Hf Hf O O Hf Hf O O Hf Hf O Hf O O Hf O O O O O O O O Hf O Hf O Hf O O O O O O Hf O O O Hf Hf Hf Sc Mg Sc O O O O O Sc O Mg O Mg Mg Sc O O O", "tags": "001110000111110001010111100110010101011101101011111100110110000000000011112222222112121111212222121111112121222222222121111222211122121211112111111111111111111111", "positions_angstrom": [[10.264, 2.8, 5.694], [2.263, 7.018, 7.238], [3.426, 6.896, 13.83], [10.223, 1.39, 14.605], [3.364, 6.452, 11.217], [3.798, 2.827, 8.483], [10.419, 5.594, 7.733], [8.931, 3.667, 6.202], [3.517, 6.931, 6.235], [3.668, 5.812, 12.657], [4.724, 2.437, 13.078], [3.989, 2.167, 9.902], [9.602, 8.131, 13.073], [2.879, 1.0, 10.018], [2.628, 7.058, 8.818], [5.298, 7.05, 8.059], [6.586, 6.3, 8.651], [0.423, 2.334, 15.665], [7.691, 7.498, 8.716], [9.102, 7.975, 10.708], [1.378, 5.684, 7.055], [8.244, 7.524, 17.358], [5.617, 2.613, 14.461], [9.325, 2.392, 10.194], [0.691, 0.255, 11.175], [4.754, 1.205, 6.542], [3.985, 2.627, 6.878], [7.605, 10.45, 10.651], [2.286, 1.873, 12.638], [5.816, 10.239, 8.512], [1.142, 0.468, 6.324], [6.499, 9.154, 13.809], [9.658, 3.0, 8.764], [5.436, 9.623, 11.308], [2.437, 2.69, 6.33], [2.794, 4.47, 13.101], [10.167, 6.987, 8.51], [6.524, 5.415, 11.646], [3.583, 3.335, 10.922], [7.377, 4.11, 11.81], [7.506, 3.908, 5.416], [2.73, 9.006, 10.58], [6.072, 0.046, 10.12], [3.308, 9.922, 7.634], [9.85, 5.57, 12.08], [5.055, 7.336, 6.472], [1.892, 10.265, 10.079], [9.114, 8.1, 9.047], [6.183, 5.684, 10.068], [8.974, 0.459, 14.928], [9.17, 9.578, 8.557], [3.352, 3.09, 12.483], [1.452, 8.335, 6.73], [1.031, 9.946, 8.73], [2.39, 7.413, 10.389], [5.43, 1.557, 10.274], [5.306, 8.948, 6.248], [0.969, 7.33, 11.114], [7.035, 6.856, 12.188], [5.923, 6.235, 5.606], [10.247, 4.506, 8.916], [1.723, 9.815, 7.309], [6.281, 4.722, 6.177], [6.855, 5.044, 7.667], [4.933, 3.802, 6.249], [8.547, 2.899, 7.585], [9.44, 5.187, 6.512], [0.447, 2.175, 8.179], [0.943, 2.064, 6.609], [4.836, 10.209, 7.206], [0.912, 1.076, 12.573], [10.018, 7.119, 11.842], [9.818, 3.285, 18.162], [0.525, 8.899, 17.98], [1.088, 5.806, 23.197], [1.083, 8.248, 23.258], [9.837, 1.86, 22.836], [2.834, 5.855, 21.238], [4.583, 5.805, 23.195], [2.835, 0.608, 21.254], [2.834, 7.101, 22.827], [4.593, 3.172, 17.774], [4.473, 2.786, 15.612], [9.834, 8.58, 21.445], [8.038, -0.343, 19.566], [6.336, 1.86, 22.836], [4.487, 1.952, 19.404], [6.421, 0.843, 19.226], [4.683, 9.832, 19.554], [2.858, 5.735, 19.17], [6.331, 5.859, 21.237], [5.988, 1.032, 14.623], [1.087, 4.443, 21.72], [2.834, 3.326, 21.439], [8.085, 8.248, 23.26], [1.085, 3.005, 23.254], [2.926, 1.858, 17.263], [9.834, 7.104, 22.828], [7.784, 2.2, 19.227], [3.815, 7.39, 16.434], [4.525, 6.97, 19.226], [6.022, 4.603, 17.416], [3.135, 9.904, 17.48], [4.598, 8.503, 17.981], [4.585, 9.695, 21.736], [1.335, 9.761, 19.607], [9.837, 5.856, 21.241], [9.809, 5.24, 18.611], [8.086, 9.696, 21.738], [6.336, 3.331, 21.441], [8.086, 0.563, 23.213], [2.835, 1.858, 22.836], [1.085, 9.695, 21.737], [9.838, 3.326, 21.437], [8.088, 4.442, 21.718], [1.088, 0.561, 23.213], [4.583, 8.246, 23.256], [9.584, 1.321, 19.207], [4.586, 0.56, 23.212], [6.87, 3.549, 14.596], [2.966, 4.448, 17.562], [5.726, 1.27, 17.316], [1.173, 1.94, 19.094], [6.336, 8.584, 21.449], [8.088, 3.005, 23.251], [6.335, 0.612, 21.254], [6.334, 7.102, 22.827], [0.615, 5.157, 16.9], [1.192, 3.179, 17.35], [10.166, 2.097, 13.033], [4.584, 4.442, 21.719], [2.834, 8.581, 21.445], [8.044, 4.986, 19.57], [9.836, 0.607, 21.255], [1.917, 7.236, 18.241], [8.083, 5.808, 23.191], [6.776, 7.561, 18.123], [2.824, 0.732, 19.12], [1.086, 4.787, 19.573], [3.868, 9.937, 14.429], [4.584, 3.003, 23.252], [4.843, 7.991, 14.77], [4.195, 0.583, 16.05], [6.251, 5.757, 19.099], [7.228, 10.089, 15.41], [10.034, 8.971, 14.747], [7.05, 5.126, 15.738], [8.462, 5.941, 16.964], [8.441, 8.582, 16.166], [6.214, 6.683, 15.138], [5.55, 9.38, 16.388], [0.824, 8.261, 16.05], [7.443, 8.668, 12.006], [0.768, 0.197, 13.959], [9.294, 0.416, 9.885], [9.526, 7.589, 18.422], [9.204, 3.782, 11.756], [5.119, 0.054, 13.015], [1.91, 6.638, 16.256], [5.144, 5.206, 12.542], [4.623, 4.524, 19.57], [10.058, 0.102, 17.705]]}, "run_times": ["melt and quench of 2 cells with the learned potential PET-MAD, 64 runs (162 atoms): 2,001 to 4,975 s each on 4 vCPUs (AMD EPYC, Intel Xeon).", "r²SCAN relaxation, 128 runs (162 atoms): 108 to 693 s each on 16 vCPUs (AMD EPYC, Intel Xeon).", "HSE06 single point, 4 runs (162 atoms): 415 to 692 s each on 16 vCPUs (AMD EPYC)."]}